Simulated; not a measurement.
{"formula": "BaFe2As2", "space_group": "I4/mmm", "property": "pair of antisites", "of": {"defect": "Ba and Fe on each other's sites", "ends_as": "another defect, in which an exchanged atom lies far from the site that it was given", "charge": 0}, "method": {"name": "r²SCAN supercell, relaxed in a fixed cell", "program": "dft", "known_error": "It wasn't checked against measurement; in our tests larger cells changed it by up to 0.52 eV, and may change it by more where the two atoms aren't neighbours or leave their sites."}, "notes": ["Two nearby atoms of unlike elements, from among As, Ba and Fe, were exchanged in an antiferromagnetic supercell of 60 atoms that repeats every 11.2 Å, and all atoms were relaxed in the fixed cell.", "The remaining notes are on the crystal's structure and ground state.", "In square sheets of Fe in tetrahedra, r²SCAN gives moments that are too large, and often a gap. Real crystals with such sheets are mostly metals, with smaller moments or, as in FeSe and LiFeAs, no magnetic order.", "r²SCAN can give a metal moments that are too large, or that the real one lacks, and can choose the wrong order."], "caution": "Some of these results are doubtful; see the notes after them.", "structure": {"cell": {"a": 4.039, "c": 13.194}, "sites": [["Ba", "2a", 0, 0, 0], ["Fe", "4d", 0, 0.5, 0.25], ["As", "4e", 0, 0, 0.3546]], "relaxed_in": "r²SCAN", "starting_structure": "a measured one from the Crystallography Open Database"}, "values": {"energy_to_exchange_two_nearby_atoms_eV": 4.85}, "ground_state": {"method": "r²SCAN", "program": "dft", "energy_above_hull_meV_per_atom": 0, "magnetic_order": "antiferromagnetic"}, "notes_on_the_results": {"notes": ["The cheapest pair that stays exchanged is Ba–Fe (5.65 Å), whose exchange takes 4.85 eV.", "The exchanged Fe ends 1.5 Å and the exchanged Ba ends 1.3 Å from the site that it was given, so the energy is that of what the swap turns into, and not of a plain pair of antisites. The distances that shorten by 0.4 Å or more, to under 3.6 Å, are 1 Ba–Fe from 3.87 to 3.08 Å, 2 Fe–Fe from 3.87 to 2.50 Å, 1 Ba–Fe from 4.04 to 3.38 Å, 2 Ba–Fe from 3.87 to 3.41 Å, 1 As–Fe from 3.49 to 2.54 Å, 1 As–Fe from 3.49 to 2.68 Å and 8 more, which may include new bonds. In all, 2 Fe, 1 Ba and 1 As move by 1.2 to 1.9 Å.", "The exchanged atoms' moments: Fe +3.2 μB, against +2.9 on its own site. Each is counted in a sphere whose size follows the atom's shortest bond, so part of a change can come from that. It has a net moment of 0.16 μB.", "A learned potential (PET-OMat) gave DFT its first guesses, and found no other low minimum by pushing the atoms around this pair, leaving aside any in which it goes back. Also relaxed: Ba–Fe (5.53 Å), 0.29 eV higher; As–Fe (4.65 Å) from its first guess, 1.13 eV higher; As–Fe (4.65 Å) from a pushed guess, 1.16 eV higher; As–Fe (4.80 Å), 1.21 eV higher. That comparison is only on the relaxation's coarser k-points. Ba–Fe (3.87 Å), As–Fe (2.45 Å), As–Ba (3.39 Å) and As–Ba (3.49 Å) don't count, since on relaxing one of the two atoms goes back to its own site. But the exchange of Ba–Fe (3.87 Å) then leaves another defect, with an atom of Fe 2.2 Å from the nearest Fe site. That takes only about 2.5 eV, on the relaxation's k-points and with no further check, so the crystal may disorder more easily than its swap suggests. A further pair was relaxed only with that potential, which puts As–Ba (4.68 Å) higher, though it can misrank them.", "The remaining notes are on the crystal's structure and ground state.", "Its volume ends 5% larger than in the measured structure from which it began, which is beyond the usual error.", "In its magnetic order, a distortion strains the crystal by up to 2.2%, which is averaged out in the structure that is given."]}, "run_times": {"this_property": ["The learned potential PET-OMat, relaxations of a supercell with an antisite pair, 2 runs (60 atoms): 51 s (4 defect positions) and 64 s (5 defect positions) on 16 vCPUs (AMD EPYC).", "r²SCAN relaxation in a fixed cell, 10 runs (60 atoms, 16 k-points, spin-polarised): from 2.3 min (5 steps) to 23 min (25 steps) on 16 vCPUs, summing to 93 min.", "r²SCAN single point, 9 runs (spin-polarised): from 17 s (10 atoms, 768 k-points) to 17 min (60 atoms, 128 k-points) on 16 vCPUs, summing to 42 min.", "r²SCAN single point (10 atoms, 96 k-points, spin-polarised): 17 s on 4 vCPUs (Intel Xeon).", "Together these used 36 vCPU-hours.", "Its runs, timed or not, include those on the perfect crystal."]}}